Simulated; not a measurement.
{"formula": "BaHfV2O8", "space_group": "P-3m1", "property": "infrared spectrum", "method": {"name": "r²SCAN, from the harmonic vibrations at Γ and the Born charges", "program": "dft", "known_error": "In our tests of r²SCAN on 200 measured infrared and Raman lines of 41 crystals, half of the frequencies were within 1.6% and nine in ten within 7%, soft ones worst, but no intensity was compared with a measurement."}, "notes": ["By symmetry, the optical modes are 4A1g + 5Eg, seen in Raman spectra alone; 5A2u + 6Eu, seen in infrared spectra alone; and A1u + A2g, seen in neither.", "Only a few kinds of bond are examined in naming a mode's motion, so it may also stretch others.", "The lines are at their harmonic, transverse frequencies. Stability away from Γ wasn't calculated. Intensities are areas, averaged over directions and for a mole of the formula as it's written. A relative one has the largest as 100, and is null where symmetry forbids the line. Brackets give the direction of the field that is absorbed. Only the main shares of the kinetic energy are given.", "The values leave out spin–orbit coupling.", "The remaining notes are on the crystal's structure and ground state.", "In our tests on thirteen oxides of pentavalent V, the gap in r²SCAN was from 13% narrower than the measured one to 30% wider, and more often wider."], "structure": {"cell": {"a": 5.615, "c": 7.291}, "sites": [["Ba", "1a", 0, 0, 0], ["Hf", "1b", 0, 0, 0.5], ["V", "2d", "1/3", "2/3", 0.2482], ["O", "2d", "1/3", "2/3", 0.0231], ["O", "6i", 0.1644, 0.8356, 0.3215]], "relaxed_in": "r²SCAN", "starting_structure": "a calculated one, made by putting other elements into a structure from the Materials Project or the Crystallography Open Database and relaxing it with the learned potential PET-OMat"}, "values": {"infrared_active_lines": 11, "strongest_line_cm-1": 746, "its_intensity_km_per_mol": 9479, "total_intensity_km_per_mol": 14740, "highest_polar_longitudinal_frequency_cm-1": 988, "lines": [{"frequency_cm-1": 24, "symmetry": "Eu (⊥ c)", "relative_intensity": 0, "raman_active": false, "kinetic_energy": "Ba 64%, O 18%"}, {"frequency_cm-1": 41, "symmetry": "A2g", "relative_intensity": null, "raman_active": false, "kinetic_energy": "O 100%", "motion": "turns VO₄ groups"}, {"frequency_cm-1": 97, "symmetry": "A1u", "relative_intensity": null, "raman_active": false, "kinetic_energy": "O 100%", "motion": "turns VO₄ groups"}, {"frequency_cm-1": 99, "symmetry": "Eg", "relative_intensity": null, "raman_active": true, "kinetic_energy": "O 87%", "motion": "turns VO₄ groups"}, {"frequency_cm-1": 134, "symmetry": "A2u (∥ c)", "relative_intensity": 2, "raman_active": false, "kinetic_energy": "Ba 71%, O 15%"}, {"frequency_cm-1": 144, "symmetry": "Eu (⊥ c)", "relative_intensity": 0, "raman_active": false, "kinetic_energy": "O 87%", "motion": "turns VO₄ groups"}, {"frequency_cm-1": 189, "symmetry": "Eu (⊥ c)", "relative_intensity": 17, "raman_active": false, "kinetic_energy": "Hf 48%, O 42%"}, {"frequency_cm-1": 196, "symmetry": "Eg", "relative_intensity": null, "raman_active": true, "kinetic_energy": "O 79%, V 21%", "motion": "shifts VO₄ groups"}, {"frequency_cm-1": 220, "symmetry": "A1g", "relative_intensity": null, "raman_active": true, "kinetic_energy": "V 65%, O 35%", "motion": "shifts VO₄ groups"}, {"frequency_cm-1": 242, "symmetry": "A2u (∥ c)", "relative_intensity": 3, "raman_active": false, "kinetic_energy": "Hf 60%, V 23%"}, {"frequency_cm-1": 305, "symmetry": "Eu (⊥ c)", "relative_intensity": 1, "raman_active": false, "kinetic_energy": "O 97%", "motion": "bends VO₄ groups"}, {"frequency_cm-1": 351, "symmetry": "Eg", "relative_intensity": null, "raman_active": true, "kinetic_energy": "O 99%", "motion": "bends VO₄ groups"}, {"frequency_cm-1": 361, "symmetry": "A2u (∥ c)", "relative_intensity": 4, "raman_active": false, "kinetic_energy": "O 80%", "motion": "bends VO₄ groups"}, {"frequency_cm-1": 398, "symmetry": "A1g", "relative_intensity": null, "raman_active": true, "kinetic_energy": "O 96%", "motion": "bends VO₄ groups"}, {"frequency_cm-1": 411, "symmetry": "Eu (⊥ c)", "relative_intensity": 1, "raman_active": false, "kinetic_energy": "O 66%, V 31%", "motion": "bends VO₄ groups"}, {"frequency_cm-1": 428, "symmetry": "Eg", "relative_intensity": null, "raman_active": true, "kinetic_energy": "O 62%, V 38%", "motion": "bends VO₄ groups"}, {"frequency_cm-1": 746, "symmetry": "Eu (⊥ c)", "relative_intensity": 100, "raman_active": false, "kinetic_energy": "O 66%, V 34%", "motion": "stretches V–O antisymmetrically"}, {"frequency_cm-1": 780, "symmetry": "Eg", "relative_intensity": null, "raman_active": true, "kinetic_energy": "O 73%, V 27%", "motion": "stretches V–O antisymmetrically"}, {"frequency_cm-1": 872, "symmetry": "A2u (∥ c)", "relative_intensity": 25, "raman_active": false, "kinetic_energy": "O 79%, V 21%", "motion": "stretches V–O antisymmetrically"}, {"frequency_cm-1": 954, "symmetry": "A2u (∥ c)", "relative_intensity": 1, "raman_active": false, "kinetic_energy": "O 89%", "motion": "stretches V–O"}, {"frequency_cm-1": 956, "symmetry": "A1g", "relative_intensity": null, "raman_active": true, "kinetic_energy": "O 83%, V 17%", "motion": "stretches V–O"}, {"frequency_cm-1": 989, "symmetry": "A1g", "relative_intensity": null, "raman_active": true, "kinetic_energy": "O 86%", "motion": "stretches V–O"}]}, "ground_state": {"method": "r²SCAN", "program": "dft", "energy_above_hull_meV_per_atom": 0, "magnetic_order": "none"}, "notes_on_the_results": {"notes": ["The Born charges, as means over directions and each element's atoms, are 2.72 for Ba, 6.83 for Hf, 4.04 for V and −2.20 for O. A line's dipole needn't follow from the mean Born charges, since their principal values run from −5.23 to −0.87 for O."]}, "run_times": {"this_property": ["r²SCAN DFPT Γ-point phonons, permittivity and Born charges with their ground state (12 atoms, 4×4×4 k-mesh, further k-points of its own for the field's response): 23 s on 16 vCPUs (AMD EPYC)."]}}